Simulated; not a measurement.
{"formula": "CdZn4S5", "space_group": "P3m1", "property": "Raman spectrum", "method": {"name": "harmonic modes at Γ, from force constants, Born charges and Raman tensors by perturbation theory in r²SCAN, with Placzek's formula for a powder's areas at 532 nm and 300 K, off resonance", "program": "The DFT code, with our own scripts for the modes, their symmetries and their areas", "known_error": "In our tests on 40 insulators, half of 110 measured Raman lines were met within 1.4%, and nine in ten within 7%; the line of largest area was the one that is measured strongest in 8 of 10 crystals (whose spectra we took from memory), and no efficiency was set against a measured one."}, "notes": ["Strongest means of largest area. Widths aren't calculated, and a narrow line may stand taller.", "Only a few kinds of bond are examined in naming a mode's motion, so it may also stretch others.", "Polar modes are given at their transverse frequencies, with only the Raman area that is scattered within about 15 cm⁻¹ of those. Their longitudinal and oblique waves scatter at other frequencies, and are left out of the lines, the total and the shares.", "Stability away from Γ wasn't calculated.", "The remaining notes are on the crystal's structure and ground state.", "The gap in r²SCAN is typically 20 to 30% too narrow, by our tests."], "caution": "Some of these results are doubtful; see the notes after them.", "values": {"lines_allowed_by_symmetry": 38, "strongest_line_cm-1": 346, "strongest_line_percent_of_area": 39, "strongest_line_efficiency_1e-9_per_cm_per_sr": 79, "total_efficiency_1e-9_per_cm_per_sr": 200, "lines": [{"frequency_cm-1": 24, "symmetry": "E", "area_percent_of_strongest": null, "kinetic_energy_and_motion": "Zn 45%, S 28%, Cd 27%"}, {"frequency_cm-1": 24, "symmetry": "E", "area_percent_of_strongest": null, "kinetic_energy_and_motion": "Zn 44%, S 28%, Cd 28%"}, {"frequency_cm-1": 39, "symmetry": "E", "area_percent_of_strongest": null, "kinetic_energy_and_motion": "Cd 42%, Zn 34%, S 24%"}, {"frequency_cm-1": 46, "symmetry": "E", "area_percent_of_strongest": null, "kinetic_energy_and_motion": "Zn 63%, S 29%"}, {"frequency_cm-1": 51, "symmetry": "E", "area_percent_of_strongest": 28, "kinetic_energy_and_motion": "Zn 46%, Cd 30%, S 23%"}, {"frequency_cm-1": 56, "symmetry": "E", "area_percent_of_strongest": "<1", "kinetic_energy_and_motion": "Zn 68%, S 27%"}, {"frequency_cm-1": 59, "symmetry": "A1", "area_percent_of_strongest": "<1", "kinetic_energy_and_motion": "Zn 48%, S 28%, Cd 25%"}, {"frequency_cm-1": 60, "symmetry": "A1", "area_percent_of_strongest": 18, "kinetic_energy_and_motion": "Zn 53%, S 28%, Cd 19%"}, {"frequency_cm-1": 64, "symmetry": "E", "area_percent_of_strongest": 2, "kinetic_energy_and_motion": "Zn 73%, S 26%"}, {"frequency_cm-1": 69, "symmetry": "E", "area_percent_of_strongest": "<1", "kinetic_energy_and_motion": "Zn 75%, S 25%"}, {"frequency_cm-1": 71, "symmetry": "E", "area_percent_of_strongest": 6, "kinetic_energy_and_motion": "Zn 76%, S 24%"}, {"frequency_cm-1": 108, "symmetry": "A1", "area_percent_of_strongest": "<1", "kinetic_energy_and_motion": "Cd 43%, Zn 37%, S 20%"}, {"frequency_cm-1": 116, "symmetry": "A1", "area_percent_of_strongest": "<1", "kinetic_energy_and_motion": "Zn 72%, S 25%"}, {"frequency_cm-1": 150, "symmetry": "A1", "area_percent_of_strongest": 3, "kinetic_energy_and_motion": "Zn 64%, Cd 21%, S 15%"}, {"frequency_cm-1": 157, "symmetry": "A1", "area_percent_of_strongest": 3, "kinetic_energy_and_motion": "Zn 74%, S 15%"}, {"frequency_cm-1": 174, "symmetry": "A1", "area_percent_of_strongest": 12, "kinetic_energy_and_motion": "Zn 65%, Cd 28%"}, {"frequency_cm-1": 181, "symmetry": "A1", "area_percent_of_strongest": 2, "kinetic_energy_and_motion": "Zn 88%"}, {"frequency_cm-1": 189, "symmetry": "A1", "area_percent_of_strongest": 2, "kinetic_energy_and_motion": "Zn 93%"}, {"frequency_cm-1": 257, "symmetry": "E", "area_percent_of_strongest": 8, "kinetic_energy_and_motion": "S 70%, Zn 25%; stretches Zn–S"}, {"frequency_cm-1": 259, "symmetry": "E", "area_percent_of_strongest": 1, "kinetic_energy_and_motion": "S 71%, Zn 24%; stretches Zn–S"}, {"frequency_cm-1": 261, "symmetry": "E", "area_percent_of_strongest": 7, "kinetic_energy_and_motion": "S 68%, Zn 32%; stretches Zn–S"}, {"frequency_cm-1": 262, "symmetry": "E", "area_percent_of_strongest": "<1", "kinetic_energy_and_motion": "S 70%, Zn 30%; stretches Zn–S"}, {"frequency_cm-1": 262, "symmetry": "E", "area_percent_of_strongest": "<1", "kinetic_energy_and_motion": "S 74%, Zn 18%; stretches Zn–S and Cd–S"}, {"frequency_cm-1": 264, "symmetry": "E", "area_percent_of_strongest": "<1", "kinetic_energy_and_motion": "S 75%, Zn 22%; stretches Zn–S"}, {"frequency_cm-1": 265, "symmetry": "E", "area_percent_of_strongest": "<1", "kinetic_energy_and_motion": "S 76%, Zn 20%; stretches Zn–S"}, {"frequency_cm-1": 266, "symmetry": "E", "area_percent_of_strongest": 4, "kinetic_energy_and_motion": "S 78%; stretches Zn–S and Cd–S"}, {"frequency_cm-1": 267, "symmetry": "A1", "area_percent_of_strongest": 5, "kinetic_energy_and_motion": "S 70%, Zn 26%; stretches Zn–S"}, {"frequency_cm-1": 267, "symmetry": "E", "area_percent_of_strongest": 5, "kinetic_energy_and_motion": "S 76%, Zn 23%; stretches Zn–S"}, {"frequency_cm-1": 268, "symmetry": "E", "area_percent_of_strongest": 24, "kinetic_energy_and_motion": "S 78%, Zn 19%; stretches Zn–S"}, {"frequency_cm-1": 316, "symmetry": "A1", "area_percent_of_strongest": 1, "kinetic_energy_and_motion": "S 85%; stretches Cd–S"}, {"frequency_cm-1": 321, "symmetry": "A1", "area_percent_of_strongest": 10, "kinetic_energy_and_motion": "S 88%; stretches Cd–S and Zn–S"}, {"frequency_cm-1": 337, "symmetry": "A1", "area_percent_of_strongest": 2, "kinetic_energy_and_motion": "S 85%; stretches Zn–S"}, {"frequency_cm-1": 337, "symmetry": "A1", "area_percent_of_strongest": "<1", "kinetic_energy_and_motion": "S 87%; stretches Zn–S"}, {"frequency_cm-1": 338, "symmetry": "A1", "area_percent_of_strongest": "<1", "kinetic_energy_and_motion": "S 93%; stretches Zn–S"}, {"frequency_cm-1": 338, "symmetry": "A1", "area_percent_of_strongest": "<1", "kinetic_energy_and_motion": "S 77%, Zn 23%; stretches Zn–S"}, {"frequency_cm-1": 339, "symmetry": "A1", "area_percent_of_strongest": 2, "kinetic_energy_and_motion": "S 72%, Zn 28%; stretches Zn–S"}, {"frequency_cm-1": 346, "symmetry": "A1", "area_percent_of_strongest": 100, "kinetic_energy_and_motion": "S 81%, Zn 16%; stretches Zn–S"}, {"frequency_cm-1": 348, "symmetry": "A1", "area_percent_of_strongest": 3, "kinetic_energy_and_motion": "S 82%; stretches Zn–S"}], "optical_modes_by_where_symmetry_allows_them": {"Raman and infrared": "19A1 + 19E"}, "mean_electronic_permittivity": 5.43}, "measured": ["Measured on Cd0.2Zn0.8S (alloy): electronic permittivity 5.1 (infrared reflection)."], "structure": {"cell": {"a": 3.864, "c": 31.972}, "sites": [["Cd", "1a", 0, 0, 0], ["Cd", "1a", 0, 0, 0.2094], ["Zn", "1a", 0, 0, 0.4092], ["Zn", "1a", 0, 0, 0.6029], ["Zn", "1a", 0, 0, 0.7966], ["Zn", "1b", "1/3", "2/3", 0.1027], ["Zn", "1b", "1/3", "2/3", 0.3123], ["Zn", "1b", "1/3", "2/3", 0.506], ["Zn", "1b", "1/3", "2/3", 0.6998], ["Zn", "1b", "1/3", "2/3", 0.8932], ["S", "1a", 0, 0, 0.0791], ["S", "1a", 0, 0, 0.2885], ["S", "1a", 0, 0, 0.4822], ["S", "1a", 0, 0, 0.676], ["S", "1a", 0, 0, 0.8697], ["S", "1b", "1/3", "2/3", 0.1754], ["S", "1b", "1/3", "2/3", 0.3854], ["S", "1b", "1/3", "2/3", 0.5791], ["S", "1b", "1/3", "2/3", 0.7728], ["S", "1b", "1/3", "2/3", 0.9659]], "relaxed_in": "r²SCAN", "starting_structure": "a calculated one from the Materials Project"}, "ground_state": {"method": "r²SCAN", "program": "dft", "energy_above_hull_meV_per_atom": 23, "magnetic_order": "none"}, "notes_on_the_results": {"notes": ["Its lines under 50 cm⁻¹ aren't counted among the strongest, in the shares or in the efficiencies. They lie close to the laser's own line, and their areas go nearly as the inverse square of an unsure frequency. As calculated, and in percent of the strongest line above 50 cm⁻¹, those areas are 7 at 24, 3 at 24, under 1 at 39 and 1 at 46 cm⁻¹.", "In the vibration at 346 cm⁻¹, with the largest move of an atom taken as 0.1 Å, the first-order changes of length include −0.04 to +0.13 Å for Zn–S (2.32 to 2.36 Å long, and changing most at 2.32) and −0.05 to +0.01 Å for Cd–S (2.48 to 2.53 Å long, and changing most at 2.48).", "For the three strongest lines above 50 cm⁻¹, the sites with at least 15% of the kinetic energy are: S6 (38%) and S10 (28%) in the A1 line at 346 cm⁻¹; Zn4 (42%), Cd2 (23%) and S1 (17%) in the E line at 51 cm⁻¹; S5 (34%) and S10 (17%) in the E line at 268 cm⁻¹. An element's sites are numbered in the structure's order.", "With a least direct gap of only 1.97 eV in r²SCAN, the Raman strengths are rough, and in our test a gap of 1.2 eV gave ZnO the wrong strongest line. They grow fast as a gap narrows, so any error in the gap shows in them, and a laser of 2.33 eV that is near the real gap, or above it, gives other strengths, by resonance."]}, "run_times": {"this_property": ["r²SCAN DFPT Γ-point phonons, permittivity and Born charges with their ground state (20 atoms, 49 k-points, further k-points of its own for the field's response): 2.2 min on 16 vCPUs (AMD EPYC).", "r²SCAN DFPT Raman tensors and χ⁽²⁾ with their ground state (20 atoms, 36 k-points, 242-point k-mesh for the density and further k-points of its own for the field's response): 5.2 min on 16 vCPUs (AMD EPYC).", "Together these used 2.0 vCPU-hours."]}}